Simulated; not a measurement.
{"formula": "Ta2Nb3Ru", "space_group": "Cmmm", "property": "Mössbauer parameters", "of": {"nucleus": "99Ru"}, "method": {"name": "r²SCAN", "program": "dft", "known_error": "In our tests its isomer shifts missed 11 measured ones by 0.06 mm/s on average, of a range of 1.9."}, "notes": ["The parameters are for atoms at rest. Velocities are for the γ ray of 89.4 keV. The coupling is eQVzz, for the excited level's tabulated quadrupole moment Q of +231 mb (Stone, IAEA, INDC(NDS)-0833, 2021).", "The isomer shift is against Ru metal, from the density at the nucleus by a straight line that is fitted to the measured shifts of 11 sites. Four of those are complex ions, which we calculated in salts of our own choice. We haven't compared this nucleus's calculated couplings with measured ones.", "Spin–orbit coupling is left out, which can move the gradients at and beside Ta. In our tests it moved some heavy elements' by next to nothing, and Bi's in Bi₂Se₃ by over half."], "caution": "Some of these results are doubtful; see the notes after them.", "structure": {"cell": {"a": 4.581, "b": 13.71, "c": 6.559}, "sites": [["Ta", "2a", 0, 0, 0], ["Ta", "2d", 0, 0, 0.5], ["Ta", "4i", 0, 0.3322, 0], ["Nb", "4l", 0, 0.5, 0.255], ["Nb", "8n", 0, 0.1687, 0.257], ["Ru", "4j", 0, 0.3324, 0.5]], "relaxed_in": "r²SCAN", "starting_structure": "a calculated one from the Alexandria database"}, "values": {"sites": {"Ru": {"isomer_shift_mm_per_s": 0.03, "quadrupole_coupling_mm_per_s": -0.25, "Vzz_1e21_V_per_m2": -3.26, "asymmetry": 0.48, "Vzz_axis": "along c"}}}, "ground_state": {"method": "r²SCAN", "program": "dft", "energy_above_hull_meV_per_atom": 43, "magnetic_order": "none"}, "notes_on_the_results": {"notes": ["At Ru, a coarser mesh of k-points changes the quadrupole coupling by 0.02 mm/s.", "By Löwdin's projections, Ru's d orbitals hold 7.26 electrons, and dxy + dx²−y² − (dxz + dyz)/2 − dz² is +0.01, with z along the axis of Vzz. These counts move charge from anions to cations, so they compare only between sites with like neighbours, and to about 0.03 electron. A positive imbalance makes Vzz more positive, but uneven p orbitals, which aren't counted, often outweigh it."]}, "run_times": {"this_property": ["r²SCAN single point with electric field gradients (12 atoms, 900 k-points): 16 s on 16 vCPUs (AMD EPYC).", "r²SCAN single point with electric field gradients (12 atoms, 432 k-points): 32 s on 4 vCPUs (AMD EPYC).", "r²SCAN single point (12 atoms, 432 k-points): 43 s on 4 vCPUs (AMD EPYC).", "Together these used 9.3 vCPU-minutes."]}}